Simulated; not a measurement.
{"property": "XPS core-level shifts at a defect", "host": "α-quartz SiO₂", "formula": "SiO2", "space_group": "P3_221", "defect": "S on a site of O", "symbol": "S_O(0)", "charge": 0, "series": ["Core-level shifts of the host's atoms around a guest on a site of O in α-quartz SiO₂"], "method": "Every value is calculated by DFT, and not measured, in the plane-wave PAW program VASP 6.6.1. The cell has 144 sites, on a lattice from r²SCAN in our DFT code, with one mean-value k-point, a cutoff of 410 eV and the PAW files O, S_GW and Si_GW. The start is the lowest state of this charge in an earlier search of many sites, shapes and spins, in r²SCAN and HSE06. Its relaxation is in the meta-GGA r²SCAN, as a closed shell. That state's bonds, charges and core levels are used to choose at most three atoms, within 5.5 Å of the defect. On that structure, r²SCAN, the screened hybrid HSE06 and the GGA PBEsol give each one's binding energy as the difference of two total energies (ΔSCF), without and with a whole core hole. Its electron leaves the cell, the valence electrons relax, and the atoms and the other core electrons are held. The hole has no spin, and there is no spin–orbit coupling. Such an energy holds a constant of the PAW file, so only its shift is given, from a reference in the same supercell. Our own code aligns each cell with the perfect one by its far atoms' core levels, and takes out the potential of a charged defect's images, as Kumagai and Oba's point charges (Phys. Rev. B 89, 195205) in the crystal's calculated static permittivity. Bader charges are from critic2, with the smooth valence density summed in the whole density's basins, so they can differ from all-electron ones. The warm-ups start from neutral atoms' density, which in a charged cell draws a harmless warning from VASP's mixer (BRMIX).", "definitions": "A positive shift is to a higher binding energy. It's that between two peaks of one sample, with one Fermi level, in the limit of few defects. A defect that moves the Fermi level also moves all the peaks together, which isn't counted. A charged defect's own potential is counted, with no screening by free carriers or by a nearby defect of the other sign. The initial-state part is from the Kohn–Sham core level in the ground state, and the screening part is the rest, which is negative where the electrons screen the hole better than at the reference. The final state is the one that an SCF with a closed shell reached, and there are no satellites, widths or intensities. Few atoms lie beside a dilute defect, so a shift doesn't show that its peak could be seen. A small v is a vacancy.", "lab_check": "This method missed its lab check, whose mark was a mean miss of 25%. On 36 shifts of a host's atom with one or two known bonds changed, r²SCAN's mean miss was 0.63 eV, or 56% of the measured shifts' mean size (59% in HSE06 and 52% in PBEsol). Of the 34 that were measured at 0.3 eV or more, it gave 33 the right sign and 1 almost no shift, but it gave the smaller shift of Si–H in silicon the wrong sign. All are lines of O, C, Si, Ge or As, so no metal's line was checked, and none was measured at a lone defect in a bulk crystal. They are of the same bond at a surface, at an interface or in a film, where its strain, screening and charge differ. Our shift was too large in 13 of the 14 where our defect was charged (mostly O–H), and too small in 15 of the 22 where it was neutral. On 6 shifts between two forms of a guest, mostly in heavily doped or implanted samples, r²SCAN's mean miss was 2.55 eV (89%), with every sign right. Most of that miss is from two shifts in SiO₂ between forms of opposite charge, which it made about 2.5 times too large.", "known_error": "In our tests in r²SCAN, a cell about twice as large moved 35 shifts at 16 charged defects by a mean 0.02 eV (1.5% of their mean size) and at most 0.08, and 12 shifts at 6 neutral ones by a mean 0.04 eV (6%) and at most 0.15, at a deep defect in silicon. A cutoff of 600 eV with harder PAW files for the light elements moved 20 shifts by a mean 0.01 eV (0.7%). Like atoms' core levels in the perfect cells differ by up to 0.04 eV, and mostly by under 0.01, so a shift of under 0.1 eV means little. Searching 61 defects again, with three times the random moves, found a lower state at 7 of their 183 stable charges (4%).", "notes": ["S's own line isn't given, as this defect is the reference for S's other forms in this crystal.", "In our tests on a few gas molecules, the frozen core of this PAW file for Si made Si 2p shifts about 10% larger than all-electron ΔSCF's in PySCF with bonds to F or Cl, and about 20% with bonds to O."], "lines": [{"line": "Si 2p", "atom": "Si3", "which": "the Si whose bonds the defect changes most, or one of several such, which is on or near a site of its own, 2.1 Å from the nearest part of the defect", "neighbours_in_r²SCAN": "3 O at 1.61 to 1.62 Å and 1 S at 2.08 Å", "Bader_charge_in_r²SCAN_e": 3.12, "against": "the line of Si in the perfect crystal", "shift_eV": {"r²SCAN": -0.35, "HSE06": -0.32, "PBEsol": -0.33}, "agreement_between_methods": "The three methods agree on the sign. They span 0.03 eV, or 9% of their mean size.", "parts_in_r²SCAN_eV": {"initial_state": 0.07, "screening": -0.42}, "alignment_and_images_included_in_r²SCAN_eV": 0.07, "reference_sites_in_r²SCAN": [{"neighbours": "4 O at 1.61 to 1.62 Å", "Bader_charge_e": 3.23}]}, {"line": "O 1s", "atom": "O12", "which": "of the O at and around the defect, the one with the largest initial-state shift, which is on or near a site of its own, 3.1 Å from the nearest part of the defect", "neighbours_in_r²SCAN": "2 Si at 1.61 to 1.63 Å", "Bader_charge_in_r²SCAN_e": -1.61, "against": "the line of O in the perfect crystal", "shift_eV": {"r²SCAN": 0.05, "HSE06": 0.05, "PBEsol": 0.04}, "agreement_between_methods": "The three methods agree that it's within 0.1 eV of zero. They span 0.01 eV.", "parts_in_r²SCAN_eV": {"initial_state": 0.19, "screening": -0.14}, "alignment_and_images_included_in_r²SCAN_eV": 0.07, "reference_sites_in_r²SCAN": [{"neighbours": "2 Si at 1.61 to 1.62 Å", "Bader_charge_e": -1.62}]}], "structure_in_r²SCAN": {"shape": "One S lies 0.62 Å from a 2-fold site of O, with 2 Si at 2.07 to 2.08 Å.", "largest_force_eV_per_Å": 0.03, "triplet_above_the_closed_shell_at_this_structure_and_k_point_eV": 6.19, "nearest_and_most_shifted_atoms": {"columns": "atom, x, y and z (Å from the defect's middle), Bader charge (e), and initial-state shift (eV; O 1s and Si 2p) from its own site in the perfect crystal, or for one of the defect's own atoms from its reference", "rows": ["S1 0.000 0.000 0.000 -1.39 –", "Si2 -1.802 0.859 0.550 +3.12 -0.01", "Si3 1.028 1.135 -1.412 +3.12 +0.07", "O4 -2.566 -0.423 1.153 -1.62 -0.06", "O5 2.484 1.386 -0.748 -1.62 +0.09", "O6 1.142 0.175 -2.713 -1.62 +0.01", "O7 -0.160 -3.004 -0.597 -1.62 -0.05", "O8 -1.639 1.989 1.686 -1.62 +0.05", "O9 -2.634 1.454 -0.696 -1.61 +0.05", "O10 2.830 -0.543 1.126 -1.62 +0.01", "O11 1.021 -2.389 1.713 -1.62 -0.03", "O12 0.333 2.514 -1.863 -1.61 +0.19", "O13 0.980 -0.089 3.013 -1.62 -0.11", "Si14 1.925 -1.187 2.309 +3.23 +0.02", "O15 -2.141 -1.788 -1.887 -1.62 -0.02", "Si16 3.379 0.839 0.496 +3.23 +0.06", "O17 2.774 -1.751 -1.945 -1.62 +0.09", "Si18 -0.606 3.097 -3.054 +3.23 +0.08", "O19 2.906 -1.775 3.454 -1.61 -0.10"]}, "primitive_cell_Å": ["4.9192 0.0000 0.0000", "-2.4596 4.2602 0.0000", "0.0000 0.0000 5.4160"], "supercell_matrix": [[-2, 1, 0], [-2, -3, 0], [2, 1, 2]], "nearest_image_Å": 13}, "run_times": ["r²SCAN relaxation in VASP, with core levels and a triplet's single point (144 atoms): 1,384 s on 16 vCPUs (AMD EPYC).", "r²SCAN relaxation of the perfect cell in VASP, with core levels and Bader charges (144 atoms): 271 s on 16 vCPUs (Intel Xeon).", "r²SCAN single point in VASP, and its Bader charges in critic2, 2 runs (144 atoms): 183 to 191 s each on 16 vCPUs (AMD EPYC).", "r²SCAN single points without a core hole and with each, in VASP, from a semilocal warm-up, 3 runs (144 atoms): 248 to 323 s each on 16 vCPUs (AMD EPYC, Intel Xeon).", "HSE06 single point without a core hole, in VASP, from a semilocal warm-up, 2 runs (144 atoms): 608 to 708 s each on 16 vCPUs (AMD EPYC).", "HSE06 single point with a core hole, in VASP, from a semilocal warm-up, 4 runs (144 atoms): 652 to 1,044 s each on 16 vCPUs (AMD EPYC).", "PBEsol single points without a core hole and with each, in VASP, from a semilocal warm-up, 3 runs (144 atoms): 152 to 339 s each on 16 vCPUs (AMD EPYC).", "PBEsol single point without a core hole, in VASP, from a semilocal warm-up (144 atoms): 74 s on 16 vCPUs (Intel Xeon)."]}